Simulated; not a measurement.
{"formula": "CdGeP2", "space_group": "I-42d", "property": "shifts of the vibrations at Γ with pressure", "method": {"name": "harmonic modes at Γ, from force constants by perturbation theory in r²SCAN, in cells with 2% less and more volume, with the shape and atoms relaxed", "program": "The DFT code, with our own scripts for the modes and their slopes", "known_error": "In our tests on 14 insulators without moments, half of 62 measured slopes, all under 10 cm⁻¹ per GPa, were met within 0.4, and nine in ten within 1.1."}, "notes": ["A Grüneisen parameter is −d ln ν/d ln V, and a slope is that times the frequency over the bulk modulus, both at zero pressure and 0 K.", "In our tests, two codes' Grüneisen parameters differed by up to 0.15 for lines above 170 cm⁻¹, and mostly by up to 0.4 for those from 90 to 150, and none under 90 was compared. For a line near 90 cm⁻¹ that pressure softens fast, they were −5.9 and −4.4.", "Polar modes are taken at their transverse frequencies.", "The remaining notes are on the crystal's structure and ground state.", "The gap in r²SCAN is typically 20 to 30% too narrow, by our tests."], "structure": {"cell": {"a": 5.76, "c": 10.828}, "sites": [["Cd", "4a", 0, 0, 0], ["Ge", "4b", 0, 0, 0.5], ["P", "8d", 0.2834, 0.25, 0.125]], "relaxed_in": "r²SCAN", "starting_structure": "a measured one from the Crystallography Open Database"}, "values": {"highest_mode_slope_cm-1_per_GPa": 7.6, "highest_mode_gruneisen_parameter": 1.46, "least_gruneisen_parameter_of_modes_from_50_cm-1": -1.1, "modes": [{"frequency_cm-1": 65, "symmetry": "E", "allowed_in": "Raman and infrared", "gruneisen_parameter": -1.1, "slope_cm-1_per_GPa": -1.0, "kinetic_energy_and_motion": "Cd 79%"}, {"frequency_cm-1": 89, "symmetry": "B2", "allowed_in": "Raman and infrared", "gruneisen_parameter": 0.3, "slope_cm-1_per_GPa": 0.4, "kinetic_energy_and_motion": "Cd 45%, Ge 43%"}, {"frequency_cm-1": 120, "symmetry": "E", "allowed_in": "Raman and infrared", "gruneisen_parameter": 0.5, "slope_cm-1_per_GPa": 0.7, "kinetic_energy_and_motion": "Ge 52%, Cd 32%, P 16%"}, {"frequency_cm-1": 179, "symmetry": "E", "allowed_in": "Raman and infrared", "gruneisen_parameter": 1.05, "slope_cm-1_per_GPa": 2.5, "kinetic_energy_and_motion": "Ge 61%, Cd 27%"}, {"frequency_cm-1": 283, "symmetry": "E", "allowed_in": "Raman and infrared", "gruneisen_parameter": 1.37, "slope_cm-1_per_GPa": 5.2, "kinetic_energy_and_motion": "P 86%"}, {"frequency_cm-1": 286, "symmetry": "B2", "allowed_in": "Raman and infrared", "gruneisen_parameter": 1.03, "slope_cm-1_per_GPa": 4.0, "kinetic_energy_and_motion": "P 82%"}, {"frequency_cm-1": 313, "symmetry": "A1", "allowed_in": "Raman", "gruneisen_parameter": 1.3, "slope_cm-1_per_GPa": 5.5, "kinetic_energy_and_motion": "P 100%"}, {"frequency_cm-1": 345, "symmetry": "E", "allowed_in": "Raman and infrared", "gruneisen_parameter": 1.31, "slope_cm-1_per_GPa": 6.1, "kinetic_energy_and_motion": "P 69%, Ge 29%; stretches Ge–P"}, {"frequency_cm-1": 370, "symmetry": "E", "allowed_in": "Raman and infrared", "gruneisen_parameter": 1.56, "slope_cm-1_per_GPa": 7.8, "kinetic_energy_and_motion": "P 78%, Ge 22%; stretches Ge–P"}, {"frequency_cm-1": 383, "symmetry": "B2", "allowed_in": "Raman and infrared", "gruneisen_parameter": 1.46, "slope_cm-1_per_GPa": 7.6, "kinetic_energy_and_motion": "P 81%, Ge 19%; stretches Ge–P"}], "other_modes_as_cm-1_and_gruneisen_parameter": [[85, 0.5], [222, 0.76], [296, 1.11], [348, 1.46], [364, 1.32]], "bulk_modulus_GPa": 74, "percent_change_of_axes_for_1_percent_of_volume": {"a": 0.31, "c": 0.37}}, "ground_state": {"method": "r²SCAN", "program": "dft", "energy_above_hull_meV_per_atom": 0, "magnetic_order": "none"}, "notes_on_the_results": {"notes": ["A separate calculation of its harmonic spectrum, by frozen waves, found no imaginary mode at its own wavevectors."]}, "run_times": {"this_property": ["r²SCAN relaxation in a fixed cell, 7 runs (8 atoms, 200 k-points): from 14 s (2 steps) to 29 s (3 steps) on 4 vCPUs (AMD EPYC), summing to 2.0 min.", "r²SCAN DFPT Γ-point phonons with their ground state, 3 runs (8 atoms, 147 k-points): 80 s to 2.1 min each on 16 vCPUs (AMD EPYC), summing to 4.8 min.", "Together these used 85 vCPU-minutes."]}}